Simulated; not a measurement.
{"conductor": "Zr (hcp)", "boundary": "(22-43)[1-100] symmetric tilt boundary", "disorientation_deg": 50, "series": ["The resistance of grain boundaries in Zr (hcp): symmetric tilt about [1-100]", "The resistance of grain boundaries in Zr (hcp): twins by 180° about the boundary's normal", "The resistance of the (22-43)[1-100] symmetric tilt boundary in hcp conductors"], "method": "Landauer transmission at zero bias between two semi-infinite perfect crystals, from plane-wave PAW DFT in our DFT code, in r²SCAN, PBEsol and LAK (the meta-GGA of Lebeda, Aschebrock and Kümmel), all on one structure. The junction's potential comes from a slab of 150 atoms, with about 15 Å or more of each crystal, k-points that span 38 Å or more, a Gaussian smearing of 0.1 eV and no search for lower electronic states. Each crystal's potential comes from a bulk run of its own. The plane waves fade out smoothly around 300 eV in r²SCAN, 300 eV in PBEsol and 570 eV in LAK. The conductance per area, G, is averaged over the electrons' energies at 300 K, with the atoms at rest, and is summed over 608 inequivalent k-points in r²SCAN, which the program refined. With G₁ and G₂ the perfect crystals' ballistic conductances, the specific resistance is 1/G − (1/G₁ + 1/G₂)/2, a formula that takes the arriving electrons' directions to be randomised. 1 fΩ m² is 10⁻¹⁵ Ω m². In r²SCAN, PBEsol and LAK we left out the program's second self-consistent run, at 300 K and on refined k-points.", "structure_found_by": "The clean boundary is flat, ordered and at 0 K. 9,101 trials on interatomic potentials, ranked by the learned potential PET-MAD, proposed its forms. r²SCAN relaxed the best in a periodic bicrystal, whose boundaries are about 13 Å apart, and this is the lowest that ended soundly, or the simplest that ties with it. It was then set between two perfect crystals at r²SCAN's lattice, which were held at the offset of that bicrystal's grains, and r²SCAN relaxed the 25 Å between them again, in a slab with about 7 Å or more of each.", "tests": "On 15 ordered grain boundaries in 11 conductors, 25 Å of each crystal in the slab changed the resistance by at most 0.5%. Relaxing a region about 10 Å thicker around each of those boundaries changed its resistance by at most 2%. As a second code, SIESTA with TBtrans repeated 200 of our smaller ordered boundaries in PBEsol, on the same structures and by the same formula. Of those, 95 had a guest, and 183 were drawn at random. It gave no result on 2 more. Our DFT code's whole resistance differed from SIESTA's by a median 1.3%, and by at most 20%.", "lab_check": "This method missed its lab check. As a share of what measured polycrystals show for each boundary crossed, which is itself uncertain by up to twofold, the median resistance of clean coincidence boundaries was about 90% in Al, 20% in Cu and 20% in Ni. Against less certain measurements it was about 50% in Au and 80% in Mo. Aluminium's coherent twin resisted 9 times as much as in its one measurement, in each of two programs. Earlier studies by this method missed too, as real boundaries in bulk metals resisted more than the calculated ones.", "doubts": ["Some of these results are doubtful; see the notes after them."], "results": {"r²SCAN": {"specific_resistance_fOhm_m2": 2.51, "conductance_per_fOhm_m2": 0.2221, "perfect_crystal's_ballistic_conductance_per_fOhm_m2": 0.503, "percent_of_channels_reflected": 55.8, "program's_estimate_of_the_k_sum's_error_in_the_conductance_percent": 0.7}, "PBEsol": {"specific_resistance_fOhm_m2": 2.36, "conductance_per_fOhm_m2": 0.2366, "perfect_crystal's_ballistic_conductance_per_fOhm_m2": 0.536, "percent_of_channels_reflected": 55.8, "program's_estimate_of_the_k_sum's_error_in_the_conductance_percent": 0.7}, "LAK": {"specific_resistance_fOhm_m2": 2.77, "conductance_per_fOhm_m2": 0.2075, "perfect_crystal's_ballistic_conductance_per_fOhm_m2": 0.487, "percent_of_channels_reflected": 57.4, "program's_estimate_of_the_k_sum's_error_in_the_conductance_percent": 0.8}}, "range_across_methods_as_percent_of_their_mean": 16.0, "resistivity_that_one_such_boundary_across_a_line_every_10_nm_would_add_uOhm_cm": {"r²SCAN": 25.1, "PBEsol": 23.6, "LAK": 27.7}, "copper_calculated_likewise": {"boundary": "Σ5 (210)[001] symmetric tilt boundary", "specific_resistance_fOhm_m2": {"r²SCAN": 0.142, "PBEsol": 0.14, "LAK": 0.146}, "this_boundary's_over_that": {"r²SCAN": 18, "PBEsol": 17, "LAK": 19}}, "the_boundary": {"about": "In r²SCAN, for the clean boundary in the periodic bicrystal. A bond joins atoms within 3.9 Å. An atom is disturbed if its neighbours lie, as a root mean square, over a tenth of the shortest bond from their places in either grain. The grains are distorted even in their middles, so the bicrystal's two boundaries interact. ", "lattice_constants_A": [3.245, 3.245, 5.154], "energy_J_m2": 0.611, "excess_volume_A3_per_A2": 0.07, "repeat's_area_A2": 64.1, "the_boundary's_plane_is": "a glide plane", "disturbed_atoms_per_nm2": 28.1, "net_bonds_missing_per_nm2": 1.6, "shortest_distances_A": {"bicrystal": {"Zr–Zr": 2.88}, "bulk": {"Zr–Zr": 3.19}}}, "its_electrons": {"method": "r²SCAN", "percent_reflected_at_0.15_eV_below_the_Fermi_level_at_it_and_0.15_eV_above": [54, 56, 61]}, "structure": {"repeat_in_the_plane_A": [[5.6207, 0.0, 0.0], [2.8103, 11.3995, 0.0]], "lower_crystal": {"fills_the_heights_below_A": 0.769, "vectors_A": [[5.6207, 0.0, 0.0], [2.8103, 11.3995, 0.0], [-2.8103, -5.3533, 0.7336]], "atoms_A": [["Zr", 7.494, 9.888, 6.455], ["Zr", 9.368, 12.218, 5.354]]}, "atoms_between_A": [["Zr", 6.553, 10.126, 0.948], ["Zr", 4.686, 1.74, 1.302], ["Zr", 3.75, 4.771, 1.673], ["Zr", 4.671, 7.795, 2.05], ["Zr", 3.761, 10.819, 2.408], ["Zr", 1.868, 2.442, 2.763], ["Zr", 6.571, 5.485, 3.155], ["Zr", 7.486, 8.519, 3.534], ["Zr", 3.761, 0.128, 3.902], ["Zr", 4.689, 3.139, 4.223], ["Zr", 3.74, 6.183, 4.627], ["Zr", 4.685, 9.211, 4.988], ["Zr", 0.935, 0.813, 5.347], ["Zr", 1.895, 3.806, 5.677], ["Zr", 6.549, 6.864, 6.09], ["Zr", 7.483, 9.876, 6.499], ["Zr", 3.788, 1.484, 6.834], ["Zr", 4.705, 4.473, 7.107], ["Zr", 3.782, 7.593, 7.53], ["Zr", 4.655, 10.632, 7.939], ["Zr", 0.972, 2.183, 8.333], ["Zr", 1.93, 5.185, 8.525], ["Zr", 6.535, 8.378, 9.11], ["Zr", 7.483, 11.334, 9.541], ["Zr", 3.723, 2.881, 9.765], ["Zr", 4.813, 5.856, 9.89], ["Zr", 3.75, 8.958, 10.394], ["Zr", 1.829, 0.382, 11.072], ["Zr", 1.024, 3.433, 11.18], ["Zr", 1.88, 6.459, 11.285], ["Zr", 7.166, 10.038, 12.362], ["Zr", 4.59, 1.628, 12.563], ["Zr", 3.892, 4.707, 12.597], ["Zr", 5.12, 7.581, 12.647], ["Zr", 2.31, 7.581, 13.906], ["Zr", 6.702, 4.707, 13.956], ["Zr", 1.78, 1.628, 13.99], ["Zr", 4.356, 10.038, 14.19], ["Zr", 4.69, 6.459, 15.268], ["Zr", 3.835, 3.433, 15.373], ["Zr", 4.639, 0.382, 15.481], ["Zr", 6.56, 8.958, 16.159], ["Zr", 2.003, 5.856, 16.663], ["Zr", 0.912, 2.881, 16.788], ["Zr", 4.673, 11.334, 17.012], ["Zr", 3.724, 8.378, 17.443], ["Zr", 4.74, 5.185, 18.028], ["Zr", 3.783, 2.183, 18.22], ["Zr", 7.465, 10.632, 18.614], ["Zr", 6.592, 7.593, 19.023], ["Zr", 1.895, 4.473, 19.446], ["Zr", 0.978, 1.484, 19.719], ["Zr", 4.673, 9.876, 20.054], ["Zr", 3.739, 6.864, 20.463], ["Zr", 4.705, 3.806, 20.876], ["Zr", 3.745, 0.813, 21.206], ["Zr", 7.495, 9.211, 21.564], ["Zr", 6.55, 6.183, 21.926], ["Zr", 1.879, 3.139, 22.33], ["Zr", 0.95, 0.128, 22.65], ["Zr", 4.676, 8.519, 23.019], ["Zr", 3.761, 5.485, 23.397], ["Zr", 4.679, 2.442, 23.789], ["Zr", 6.572, 10.819, 24.145], ["Zr", 7.481, 7.795, 24.502], ["Zr", 6.561, 4.771, 24.88], ["Zr", 1.875, 1.74, 25.251], ["Zr", 3.743, 10.126, 25.605]], "upper_crystal": {"fills_the_heights_above_A": 25.783, "vectors_A": [[-5.6207, 0.0, 0.0], [-2.8103, -11.3995, 0.0], [2.8103, 5.3533, 0.7336]], "atoms_A": [["Zr", 0.937, 1.512, 19.731], ["Zr", -0.937, -0.819, 18.631]]}}, "notes_on_the_results": {"doubts": ["The bicrystal in which it was searched was distorted even in its grains' middles, so thicker grains may have another form."]}, "run_times": ["r²SCAN relaxation between two leads, in our DFT code (106 atoms): 20 s on one H100.", "r²SCAN transmission in our DFT code (150 atoms): 238 s on one H100.", "PBEsol transmission in our DFT code (150 atoms): 270 s on one H100.", "LAK transmission in our DFT code (150 atoms): 295 s on one H100."]}